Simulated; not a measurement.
{"formula": "Au4Al", "space_group": "P2_13", "property": "a calculation that gave no result", "of": {"calculation": "the Boltzmann equation for a metal", "settings": {"spin-orbit": true, "functional": "PBEsol"}}, "method": {"name": "An attempt at harmonic phonons and their coupling to the electrons by linear response in PBEsol, with spin–orbit coupling, and then at the Boltzmann equation", "program": "dft"}, "notes": ["The remaining notes are on the crystal's structure and ground state.", "The measured crystal that matches it was made under high pressure, and may be only metastable at normal pressure."], "structure": {"cell": {"a": 6.977}, "sites": [["Au", "4a", 0.0666, 0.0666, 0.0666], ["Au", "12b", 0.0346, 0.8628, 0.6984], ["Al", "4a", 0.686, 0.686, 0.686]], "relaxed_in": "r²SCAN", "starting_structure": "a measured one from the Crystallography Open Database"}, "ground_state": {"method": "r²SCAN", "program": "dft", "energy_above_hull_meV_per_atom": 0, "magnetic_order": "none"}, "notes_on_the_results": {"notes": ["It was stopped before it finished."]}, "run_times": {"this_calculation": ["PBEsol single point, 2 runs (20 atoms): 13 s (32 k-points) and 62 s (250 k-points) on 4 vCPUs (Intel Xeon).", "PBEsol relaxation (20 atoms, 108 k-points, 6 steps): 8 s on 16 vCPUs (AMD EPYC).", "PBEsol+SOC DFPT electron–phonon coupling with its ground state, Boltzmann resistivity and Eliashberg equations, out of memory (20 atoms, 108 k-points, 4-point q-mesh): 5.5 h on 60 vCPUs (Intel Xeon).", "PBEsol+SOC DFPT electron–phonon coupling with its ground state, Boltzmann resistivity and Eliashberg equations, unfinished (20 atoms, 108 k-points, 4-point q-mesh): 20 h on 60 vCPUs (Intel Xeon).", "Together these used 1530 vCPU-hours."]}}